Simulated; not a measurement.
{"formula": "Rb2N2Cl", "space_group": "C2/m", "property": "refractive index and optical absorption", "method": {"name": "r²SCAN+rVV10 by independent particles, moved to HSE06's gap, without excitons, local fields, phonons or spin–orbit coupling", "program": "dft", "known_error": "We have no test on magnets, and in our tests on 54 other crystals with direct gaps over 1.2 eV, it missed the refractive index measured below the gap by 3% on average."}, "notes": ["The onsets share the error of HSE06's gap. We have no test on such magnets, and in our tests on 44 magnetic insulators of 3d metals HSE06 missed the measured gap by 0.7 eV on average.", "The remaining notes are on the crystal's structure and ground state.", "r²SCAN+rVV10 can choose the wrong magnetic order, or give one to a crystal that really has none."], "caution": "Some of these results are doubtful; see the notes after them.", "structure": {"cell": {"a": 7.846, "b": 4.578, "c": 8.231, "beta": 114.55}, "sites": [["Rb", "4i", 0.2255, 0, 0.7431], ["N", "4i", 0.4542, 0, 0.5407], ["Cl", "2a", 0, 0, 0]], "relaxed_in": "r²SCAN+rVV10", "starting_structure": "a calculated one from the Alexandria database"}, "values": {"refractive_index_at_long_wavelengths": 2.05, "electronic_permittivity": 4.22, "refractive_index_at_589_nm": 2.39, "refractive_index_at_589_nm_by_polarisation": {"at 39° from a": 0.59, "perpendicular to the ab plane": 1.59, "at 39° from b": 4.71}, "birefringence_at_long_wavelengths": 0.928, "birefringence_at_589_nm": 4.125, "abbe_number": null, "onset_of_direct_absorption_at_1_per_μm_eV": 1.8, "onset_above_band_gap_eV": 0.35, "onset_of_direct_absorption_at_10_per_μm_eV": 1.8, "direct_absorption_at_589_nm_per_μm": 42, "efficiency_of_an_ideal_solar_cell_0.5_μm_thick_by_direct_absorption_percent": 18.7}, "ground_state": {"method": "r²SCAN+rVV10", "program": "dft", "energy_above_hull_meV_per_atom": 13, "magnetic_order": "antiferromagnetic"}, "notes_on_the_results": {"notes": ["Every transition is moved up by 1.27 eV, which makes the least direct gap 1.80 eV, as in HSE06. The band gap in HSE06 is 1.45 eV, and without phonons nothing is absorbed between the two.", "The transition across r²SCAN+rVV10's least direct gap is weak: its Kane energy 2|p|²/m is 0.21 eV, as a mean over polarisations. No transition at that point up to 3.0 eV higher has a mean Kane energy of 1 eV. But absorption is strong just above that gap, so the transition across the least direct gap doesn't describe the edge.", "Up to 9 eV, the mean ε₂, smoothed by 0.1 eV, has peaks of 13 at 1.9 eV, 0.73 at 3.0 eV and 0.71 at 4.7 eV.", "Light of 589 nm lies above the direct gap, so the index there is the real part of a complex one, which we haven't tested and which can change fast with the wavelength. The mean index doesn't rise from 656 nm to 486, where it is 2.61 and 0.09, so it has no Abbe number.", "Sunlight (AM1.5G) offers 30.8 mA/cm² above the band gap of 1.45 eV, of which a film 500 nm thick on a mirror, with no reflection at its front, absorbs 17.8 by direct transitions. With only the radiative loss of a perfect absorber with that gap, a film's efficiency would be 18.7%. With so indirect a gap a real film also absorbs with a phonon's help, as silicon does, and could be far more efficient. That is as uncertain as the absorption near the edge.", "The shift exceeds the gap that it corrects, so the strength of the absorption near the edge is uncertain. Where that absorption is strong, the index is uncertain too, even at long wavelengths. In a magnet one shift for all transitions is crude, and those within an ion's own shell, which colour many such crystals, are missing. Its magnetic order, with its orbitals, has less symmetry than the given structure, and so adds to any difference between polarisations. Domains, or warmth, would average that part out. Local fields, which are strong in a molecule or a molecular ion, would lower the index most along its bonds, and can halve the birefringence.", "The remaining notes are on the crystal's structure and ground state.", "In its magnetic order, a distortion strains the crystal by up to 0.5%, which is averaged out in the structure that is given.", "In r²SCAN+rVV10, a gap as narrow as this crystal's is often half the real one, or less."]}, "run_times": {"this_property": ["HSE06 single point with band energies (10 atoms, 40 k-points, bands at 8 k-points, spin-polarised): 41 s on 16 vCPUs (Intel Xeon).", "r²SCAN+rVV10 single point with independent-particle optics (10 atoms, 360 k-points, 180-point k-mesh for the optics, 84 bands, k·p interpolation between the k-points, spin-polarised): 56 s on 16 vCPUs (Intel Xeon).", "r²SCAN+rVV10 single point with independent-particle optics (10 atoms, 360 k-points, 1 k-point for the optics, 16 empty bands, spin-polarised): 61 s on 16 vCPUs (Intel Xeon).", "Together these used 42 vCPU-minutes."]}}